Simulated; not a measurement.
{"formula": "La2O2Te", "space_group": "I4/mmm", "property": "point defect", "of": {"defect": "Mg on La's site"}, "method": {"name": "DD-RSH-CAM supercell at one k-point, with the atoms held where r²SCAN left them after a search in PBEsol, and corrected for its size", "program": "VASP 6.6.1, with our DFT code for the band gap and the permittivities, and pydefect 0.10.1 for the correction", "known_error": "Four deep acceptors' levels were 0.4 to 1.2 eV deeper than measured."}, "notes": ["Charges from +1 to −1 were calculated, in a supercell of 60 atoms whose images lie 11.7 Å apart. There, at one mean-value k-point, away from Γ, VASP relaxed seven defect structures with PBEsol, and then, with r²SCAN, the best at each charge that the defect held. A relaxation stops, often at its first step in the second functional, once it is predicted to gain under 4 meV more in the first or 8 meV in the second, and that gain is counted. One that runs out of steps may have up to 50 meV left. The size correction (after Kumagai and Oba) uses a static permittivity of 16 to 24 by axis.", "The remaining notes are on the crystal's structure and ground state.", "The gap in r²SCAN is typically 20 to 30% too narrow, by our tests.", "With spin–orbit coupling a gap in r²SCAN is usually too narrow, so it needn't be nearer the real one than the gap without."], "caution": "Some of these results are doubtful; see the notes after them.", "structure": {"cell": {"a": 4.131, "c": 13.159}, "sites": [["La", "4e", 0, 0, 0.3409], ["O", "4d", 0, 0.5, 0.25], ["Te", "2a", 0, 0, 0]], "relaxed_in": "r²SCAN", "starting_structure": "a measured one from the Crystallography Open Database"}, "values": {"host_band_gap_eV": 3.06, "stable_charges": [0, -1], "transition_levels": [{"charges": "0/-1", "above_valence_band_eV": 0.02, "below_conduction_band_eV": 3.04, "kind": "shallow acceptor"}]}, "ground_state": {"method": "r²SCAN", "program": "our DFT code", "energy_above_hull_meV_per_atom": 0, "magnetic_order": "none"}, "notes_on_the_results": {"notes": ["VASP then ran DD-RSH-CAM on two of the defect's structures and on the perfect cell, with the atoms held. Those are the states that were stable in r²SCAN or might become so, and the hybrid hasn't tested any other charge. The valence-band top is the perfect cell's highest level, moved by r²SCAN's step from its k-point to the true top, and the gap of 3.1 eV is DD-RSH-CAM's by our DFT code. These values leave out spin–orbit coupling, which narrows the ground state's gap by 0.19 eV. DD-RSH-CAM's share of exact exchange falls from 100% at short range to 16% at long range, which is the inverse of the crystal's electronic permittivity, and is half way between at 0.4 Å.", "As the Fermi level rises through the gap, the defect's charge goes from 0 to −1. (0/−1) is shallow: no deeper state of its hole was found, and a hydrogen-like model with a calculated band mass of 0.54 free-electron masses binds it by roughly 0.017 eV. No positive state was found to be stable in the gap.", "Counting from the valence-band top, the study from r²SCAN's energies, in HSE06's gap of 2.8 eV, has (0/−1) shallow, about 0.017 eV from the valence-band top by a hydrogen-like model.", "At a charge of −1, it has 4 O at 2.06 Å, where La had 4 O at 2.39 Å, and lies 0.8 Å off the site.", "In DD-RSH-CAM some of the charge is in a band at a charge of 0, so that state is left out.", "Much of the conduction-band bottom lies on La, whose 4f levels r²SCAN misplaces, so the defect's levels are less sure than usual.", "These further numbers aren't settled. A state at a charge of 0 isn't counted, since some of the charge is in a band. If it is counted, then by DD-RSH-CAM's own states, at 0 and −1, (0/−1) lies 0.35 eV above the valence-band top. The energy of so spread a hole depends on the cell. At its one k-point, the perfect crystal's highest filled level lies 0.07 eV below the valence-band top, and the hole gains up to 0.26 eV by exchange with itself.", "Places off the site weren't searched at a charge of −1, and so small an ion may lie lower at one. Only the nearest neighbours are listed, so longer bonds may be left out.", "A shallow level's depth isn't the hybrid's own, since the model takes its mass and permittivity from the study in r²SCAN. In our tests on nine oxides of Zn, Cd or main-group metals, DD-RSH-CAM's gap was always wider than the measured one, by 0.7 eV on average. So this gap may be too wide, and levels may lie nearer one edge or both than is given."]}, "run_times": {"this_property": ["Our DFT code, r²SCAN DFPT permittivity and Born charges with their ground state (5 atoms, 147 k-points, further k-points of its own for the field's response): 31 s on 4 vCPUs (AMD EPYC).", "Our DFT code, RPA@r²SCAN dielectric matrix at one q-point with its ground state (5 atoms, 9 k-points, 1,008 empty bands, 150 eV screening cutoff): 8 s on 16 vCPUs (AMD EPYC).", "Our DFT code, DD-RSH-CAM single point (5 atoms, 147 k-points): 26 s on 16 vCPUs (AMD EPYC).", "Our DFT code, DD-RSH-CAM's screened stand-in single point with band energies (5 atoms, 147 k-points, bands at 4 k-points): 47 s on 16 vCPUs (AMD EPYC).", "Our DFT code, r²SCAN single point (5 atoms, 100 k-points): 5 s on 4 vCPUs (AMD EPYC).", "Our DFT code, HSE06 single point with band energies (5 atoms, 147 k-points, bands at 4 k-points): 54 s on 16 vCPUs (AMD EPYC).", "Our DFT code, r²SCAN single point with band energies (5 atoms, 147 k-points, bands at 4 k-points): 6 s on 4 vCPUs (AMD EPYC).", "Our DFT code, r²SCAN DFPT Γ-point phonons, permittivity and Born charges with their ground state (5 atoms, 147 k-points, further k-points of its own for the field's response): 46 s on 4 vCPUs (AMD EPYC).", "pydefect, finite-size charge corrections, 9 runs: 2 s each on 4 vCPUs, summing to 18 s.", "Its runs, timed or not, include those on the perfect crystal, and the semilocal search for the defect's structures."]}}